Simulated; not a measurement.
{"property": "migration barrier of a dopant or an impurity", "host": "BAs", "host_structure": "zinc-blende", "guest": "Zn", "defect": "interstitial Zn", "charge": 2, "unpaired_electrons": 0, "choice_of_charge": "A rough first look in r²SCAN tried the charges +2 and 0. This one was taken as the lowest of those over part of the gap. It needn't be the stable one at a given Fermi level.", "definition": "The highest point of the lowest path that was found on which the guest can travel without end in at least one direction, counted from the defect's lowest form (a form is a relaxed local minimum), at a fixed charge and spin. As for diffusion in equilibrium, the path needn't pass through that form, though a guest that starts there has to get out of it first. The guest may take a host atom's site while that atom stays beside it (within 3.3 Å for the lowest form, unless the path has a lower one, and about 4.7 Å on the way, or 0.3 Å more in the larger cell). It leaves out the energy to form the defect, and any trapping at others.", "method": "Plane-wave PAW DFT in our DFT code, on the host's r²SCAN lattice, with the supercell fixed and all atoms free. Forms were relaxed from many starts and joined by climbing-image elastic bands, in r²SCAN at 420 eV, in 64 sites with 2×2×2 k-points. The search then went on from its low forms and hops in 216 sites with one mean-value k-point. In all it took 37 relaxations and 12 bands in r²SCAN. r²SCAN's barrier is from single points on the deciding structures, at 520 eV with 2×2×2 k-points. HSE06's adds to each of those the change from r²SCAN to HSE06 in the 64-site cell, where both relaxed the forms and the bands. HSE06 had no search of its own. The barrier has no spin polarisation. Single points at 420 eV, with the searches' k-points, then tested the lowest form and the highest saddle against r²SCAN's triplet and, if that lay under 2.5 eV above, against a start with opposite spins. Warnings about magnetism can come from those. A charged cell has a uniform background, and no correction, which would nearly cancel in a barrier. There is no zero-point, thermal, spin–orbit or added dispersion term.", "known_errors": "Against measured barriers of interstitials, r²SCAN missed 13 in covalent semiconductors, mostly silicon, by 0.11 eV on average (at worst 0.75 too low); 5 of H, Li and He in TiO₂, SnO₂ and In₂O₃ by 0.42 eV on average (at worst 1.15 too low); and 10 loosely measured ones, most in nitrides, by 0.43 eV on average (at worst 1.15 too low). HSE06 did about as well. None was of a halogen or in HfO₂, ZrO₂ or Al₂O₃, and a measured barrier can include trapping or be along a harder direction. The search can miss a lower form or path. A second one, with other random starts and twice the effort, moved 3 of 97 barriers by over 0.1 eV. VASP, on the same structures, came within 0.02 eV of 18 r²SCAN barriers of closed-shell defects in hosts with a gap, on average, and 0.11 at worst.", "migration_barrier_eV": {"r2SCAN": 1.44, "HSE06": 1.52}, "r2SCAN_barrier_is_for_travel": "in all three dimensions", "directions": {"about": "These are r²SCAN's as relaxed, and those by extent count from form A. Directions and planes are in the conventional cell, and stand for their equivalents, which together may span more dimensions than one path does. All but the lowest had a lighter search, and so are upper bounds.", "r2SCAN_barriers_by_extent_of_travel_eV": {"in all three dimensions": 1.43}}, "path": {"about": "Structures and energies here are r²SCAN's as relaxed, before the final single points, and energies count from form A. A letter stands for all of a form's copies by symmetry, and a hop may be taken either way. Up to five of the lowest forms are listed, with those on the path. Other atoms than those named may lie well off their sites.", "forms": {"A": {"r2SCAN_energy_eV": 0.0, "is": "Zn between the sites. Nearest to the guest are 4 B at 2.15 Å and 6 As at 2.51 to 2.52 Å."}, "B": {"r2SCAN_energy_eV": 1.32, "is": "Zn between the sites. Nearest to the guest are 4 As at 2.26 to 2.27 Å and 6 B at 2.44 to 2.46 Å."}}, "hops": [{"hop": 1, "between": ["A", "B"], "largest_moves": "Zn by 2.1 Å", "r2SCAN_energies_along_it_eV": [0.0, 0.45, 1.1, 1.43, 1.32], "is_the_highest": true}], "a_sequence_of_hops_that_repeats": [1, 1], "at_the_highest_saddle": "Nearest to the guest are 3 B at 2.20 to 2.22 Å, 3 As at 2.23 Å and 1 As at 2.62 Å."}, "r2SCAN_as_relaxed_by_sites_in_the_supercell_eV": {"64": 1.46, "216": 1.43, "64, for the larger cell's form and saddle": 1.46}, "structures": {"about": "The cells are the host's r²SCAN ones. The atoms are those within 4.5 Å of the guest, in Å from it, as r²SCAN relaxed them. The saddle needn't lie beside the lowest form.", "space_group": "F-43m (216)", "conventional_cell_ang": [[4.784, 0.0, 0.0], [0.0, 4.784, 0.0], [0.0, 0.0, 4.784]], "supercell_ang": [[0.0, -14.351, 0.0], [-14.351, 0.0, 0.0], [0.0, 0.0, -14.351]], "lowest_form": ["Zn 0.00 0.00 0.00", "B -1.24 -1.24 1.24", "B 1.24 -1.24 -1.24", "B 1.24 1.24 1.24", "B -1.24 1.24 -1.24", "As -2.51 0.00 0.00", "As 0.00 0.00 -2.51", "As 0.00 2.51 0.00", "As 0.00 -2.52 0.00", "As 0.00 0.00 2.52", "As 2.52 0.00 0.00", "B -3.62 -1.22 -1.22", "B -1.22 -1.22 -3.62", "B -3.62 1.22 1.22", "B -1.22 -3.62 -1.22", "B 1.22 1.22 -3.62", "B 1.22 3.62 -1.22", "B -1.22 3.62 1.22", "B -1.22 1.22 3.63", "B 3.63 1.22 -1.22", "B 1.23 -3.63 1.23", "B 1.23 -1.23 3.63", "B 3.63 -1.23 1.23", "As -2.40 -2.40 -2.40", "As -2.40 2.40 2.40", "As 2.40 2.40 -2.40", "As 2.41 -2.40 2.40", "As -2.42 -2.42 2.42", "As 2.42 -2.42 -2.42", "As 2.42 2.42 2.42", "As -2.42 2.42 -2.42"], "highest_saddle": ["Zn 0.00 0.00 0.00", "B -0.35 -2.15 0.35", "B 2.15 0.35 0.35", "B -0.35 0.35 -2.16", "As 0.97 -0.97 1.75", "As 0.96 1.75 -0.98", "As -1.75 -0.96 -0.98", "As -1.52 1.52 1.51", "B -0.31 0.31 2.78", "B -2.79 0.32 0.30", "B -0.32 2.79 0.30", "As 3.28 -0.87 -0.88", "As 0.87 -3.28 -0.88", "As 0.87 -0.87 -3.29", "B 2.06 -2.06 -2.07", "As -1.55 -3.29 1.54", "As 3.29 1.55 1.54", "As -1.55 1.55 -3.30", "B 2.18 -2.18 2.81", "B -2.82 -2.18 -2.19", "B 2.18 2.82 -2.19", "As 0.88 1.54 3.93", "As -1.54 -0.88 3.93", "As 0.88 3.94 1.53", "As -3.94 -0.88 1.53", "As -3.94 1.54 -0.89", "As -1.54 3.94 -0.89", "B 2.07 2.73 2.72", "B -2.73 -2.07 2.72", "B -2.73 2.73 -2.08"]}, "warnings_in_any_run_including_those_set_aside": {"cutoff_below_recommended": "The cutoff of 420 eV is below the recommended 500 eV.", "neb_end_point": "The first end point is at least 1.333 eV higher than another geometry on the same side of the energy maximum, so the barrier from this end point is underestimated.", "lost_moment": "An atom or the cell lost its initial magnetic moment."}, "run_times": ["a first look at one charge, with several r²SCAN relaxations side by side, in our DFT code (65 atoms): 273 s on 16 vCPUs (AMD EPYC).", "a stretch of the search, which is many r²SCAN relaxations and elastic bands, in our DFT code, 2 runs (65 to 217 atoms): 1,358 to 1,886 s each on 16 vCPUs (AMD EPYC).", "r²SCAN single point, in our DFT code, 2 runs (65 atoms): 32 to 33 s each on 16 vCPUs (AMD EPYC).", "r²SCAN single point, at the higher cutoff and on the finer mesh, in our DFT code, 2 runs (217 atoms): 195 to 239 s each on 16 vCPUs (AMD EPYC).", "relaxations in r²SCAN and then in HSE06, in our DFT code (65 atoms): 126 s on 16 vCPUs (AMD EPYC).", "elastic bands in r²SCAN and then in HSE06, with their ends' relaxations, in our DFT code (65 atoms): 505 s on 16 vCPUs (AMD EPYC).", "HSE06 single point, in our DFT code (65 atoms): 98 s on 16 vCPUs (AMD EPYC).", "r²SCAN single points that test a closed shell against spin-polarised states, in our DFT code (217 atoms): 574 s on 16 vCPUs (AMD EPYC).", "r²SCAN and HSE06 single points that test a closed shell against spin-polarised states, in our DFT code, 2 runs (65 atoms): 560 to 772 s each on 16 vCPUs (AMD EPYC)."]}